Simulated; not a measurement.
{"series": "On the (110) face of a rutile dioxide, a metal atom takes 1 acnac", "what_changes": "the compound", "about": "These values are gathered from the members' own records, and the series may have further members that aren't given here. A pair of members is compared in the methods that have both. The methods disagree on it if two put it in opposite orders, each by more than any stated margin, and it's otherwise too close to tell if one is within that margin. Signs are counted likewise. A percentage is null where the mean size is within the margin. Agreement between methods doesn't show that they're right.", "quantities": [{"quantity": "the energy to take up the last ligand from its acid, in eV", "methods_and_checks": ["A model of a step in thermal atomic layer etching. Materials and reagents are varied systematically, so this pair needn't be a known or workable etch. Each value is the energy of its equation's right side less the left, so a large positive one is a very unfavourable step. What isn't in square brackets is a gas. Each gas is the one written molecule, though some would condense or form dimers, as those of Al and Ga do strongly. Plane-wave PAW DFT, with no zero-point terms. Learned potentials proposed the structures, r²SCAN+rVV10 converged them, and any other method is a single point on those. RPBE has no dispersion term, so can put a state that dispersion binds, as it does a large adsorbed molecule, far too high. This sort missed our check against whether acetylacetone etches oxide powders continuously, a little or not at all, which tests only an order. Over 9 cases, the energy of an atom's whole removal from one flat face in r²SCAN+rVV10 put 7 of 20 like pairs (35%) in the measured order, where the mark was 75% and chance gives 50%. So these energies alone don't tell which oxides an acid etches. No other acid was tested. Split afterwards, 4 of 6 pairs of one valence were right, but only 3 of the other 14. The likely reason is that these energies lack the entropy of the gas that is used up, and so favour a metal that takes more ligands. With two or more ligands on the atom, one search alone can miss a far lower form. "], "members": [{"member": "SnO₂", "note": "[surface] + Hacnac → [Sn with 1 acnac, 1 H]. acnac is 4-iminopent-2-en-2-olate. Its own record lists a doubt.", "r²SCAN+rVV10": -3.12, "HSE06-D3(BJ)": -3.1, "rev-vdW-DF2": -2.51, "RPBE": -0.99}, {"member": "TiO₂", "note": "[surface] + Hacnac → [Ti with 1 acnac, 1 H]. acnac is 4-iminopent-2-en-2-olate. Its own record lists a doubt.", "r²SCAN+rVV10": -1.88, "HSE06-D3(BJ)": -1.96, "rev-vdW-DF2": -1.52, "RPBE": 0.08, "ωB97M-V": -2.0}], "agreement": {"margin": 0.03, "all methods but RPBE": {"on_each_member's_sign": {"agree": 2, "disagree": 0}, "on_each_pair's_order": {"agree": 1, "disagree": 0}}, "all methods": {"on_each_member's_sign": {"agree": 1, "disagree": 1}, "on_each_pair's_order": {"agree": 1, "disagree": 0}}, "HSE06-D3(BJ) against r²SCAN+rVV10": {"on_each_member's_sign": {"agree": 2, "disagree": 0}, "on_each_pair's_order": {"agree": 1, "disagree": 0}, "mean_difference": -0.03, "mean_absolute_difference_as_percent_of_the_mean_size": 2.0, "mean_absolute_difference_in_changes_between_members_as_percent_of_their_mean_size": 8.1}, "rev-vdW-DF2 against r²SCAN+rVV10": {"on_each_member's_sign": {"agree": 2, "disagree": 0}, "on_each_pair's_order": {"agree": 1, "disagree": 0}, "mean_difference": 0.485, "mean_absolute_difference_as_percent_of_the_mean_size": 19.4, "mean_absolute_difference_in_changes_between_members_as_percent_of_their_mean_size": 20.2}, "RPBE against r²SCAN+rVV10": {"on_each_member's_sign": {"agree": 1, "disagree": 1}, "on_each_pair's_order": {"agree": 1, "disagree": 0}, "mean_difference": 2.04, "mean_absolute_difference_as_percent_of_the_mean_size": 81.8, "mean_absolute_difference_in_changes_between_members_as_percent_of_their_mean_size": 13.7}}}]}